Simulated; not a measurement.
{"formula": "ZnMo2O7", "space_group": "P2_1", "property": "lattice thermal conductivity", "of": {"temperature_K": 600}, "method": {"name": "the phonons' Boltzmann equation by relaxation times, with three-phonon and isotope scattering, and wave-like tunnelling between branches, on forces from r²SCAN", "program": "The DFT code and phono3py 4.13, with our own scripts for the force constants", "known_error": "In our tests near 300 K, some in PBEsol, crystals that were too anharmonic for this method or had imaginary modes came out at 0.3 to 4 times the measured value."}, "notes": ["The crystal is taken as perfectly ordered, and any mixing of its elements on one kind of site, as in a solid solution, would usually lower the conductivity, and greatly if their masses differ widely.", "An element's sites are numbered in the order in which the structure lists them.", "Wavevectors q are in the reciprocal axes of the conventional cell.", "The remaining notes are on the crystal's structure and ground state.", "In a wide-gap oxide of Ti, V, Nb, Ta, Mo or W, the gap in r²SCAN is typically 0 to 15% below the measured edge of absorption, by our tests."], "caution": "Some of these results are doubtful; see the notes after them.", "structure": {"cell": {"a": 5.303, "b": 8.843, "c": 7.757, "beta": 84.76}, "sites": [["Zn", "2a", 0.148, 0, 0.3988], ["Mo", "2a", 0.3249, 0.4749, 0.8893], ["Mo", "2a", 0.3853, 0.6155, 0.3385], ["O", "2a", 0.0248, 0.5058, 0.8195], ["O", "2a", 0.1965, 0.4894, 0.4658], ["O", "2a", 0.2543, 0.7882, 0.409], ["O", "2a", 0.3099, 0.0889, 0.5983], ["O", "2a", 0.4023, 0.2853, 0.8654], ["O", "2a", 0.3266, 0.5333, 0.1191], ["O", "2a", 0.4558, 0.0772, 0.244]], "relaxed_in": "r²SCAN", "starting_structure": "a calculated one from the Alexandria database"}, "values": {"conductivity_W_per_m_K": null}, "ground_state": {"method": "r²SCAN", "program": "dft", "energy_above_hull_meV_per_atom": 52, "magnetic_order": "none"}, "notes_on_the_results": {"notes": ["The conductivity isn't settled, since the fitted force constants give imaginary phonons, among them one of 2i cm⁻¹ at q = (1/2, 0, 1/2) (in the Brillouin zone of P2_1), with 51% of its kinetic energy on Mo (46% on Mo1) and 47% on O (21% on O1), which may be the fit's error or a real instability.", "With the imaginary modes simply left out, phono3py gives 0.83 W/(m K) at 600 K, as a mean over directions, with principal values from 0.68 to 1.0. That is by relaxation times and tunnelling, and without four-phonon scattering. It may be far off, and counts as no value. In our test in DFT, five real crystals with modes of up to 110i cm⁻¹ came out at 0.3 to 1.9 times their measured conductivities.", "In its harmonic spectrum, by frozen waves, a mode at Γ or on the zone's boundary is too soft, beside the calculation's noise, to be sure of its frequency or that it's real.", "The remaining notes are on the crystal's structure and ground state.", "The crystal's relaxation moved far from the starting structure."]}, "run_times": {"this_property": ["Drawing of randomly displaced supercells: 3 s on 4 vCPUs (Intel Xeon).", "r²SCAN single point, 126 runs: from 8 s (60 atoms, 4 k-points) to 35 s (100 atoms, 6 k-points) on 16 vCPUs (AMD EPYC), summing to 30 min.", "r²SCAN single point, 20 runs: from 18 s (60 atoms, 3 k-points) to 36 s (80 atoms, 2 k-points) on 4 vCPUs (AMD EPYC), summing to 8.9 min.", "r²SCAN DFPT permittivity and Born charges with their ground state (20 atoms, 36 k-points, further k-points of its own for the field's response): 19 s on 16 vCPUs (AMD EPYC).", "phono3py, harmonic phonons, after a fit of force constants to given forces (20 atoms, 315 q-points): 11 min on 16 vCPUs (AMD EPYC).", "phono3py, phonon Boltzmann transport by relaxation times with three-phonon scattering, after a fit of force constants to given forces (20 atoms, 315 q-points): 10 min on 16 vCPUs (AMD EPYC).", "Together these used 15 vCPU-hours."]}}